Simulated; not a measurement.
{"material": "Cd₀.₁₈₇₅Mg₀.₈₁₂₅S₀.₃₁₂₅Te₀.₆₈₇₅/GaSb on GaSb(110)", "family": "junctions between semiconductors of different families", "design": {"substrate": "GaSb", "face": "110", "first": "Cd0.1875Mg0.8125S0.3125Te0.6875", "second": "GaSb"}, "junction": "Cd₀.₁₈₇₅Mg₀.₈₁₂₅S₀.₃₁₂₅Te₀.₆₈₇₅/GaSb on GaSb(110)", "substrate": "GaSb", "face": "110", "method": "VASP. Each layer is strained to the substrate's lattice and relaxed in r²SCAN+rVV10. Its band edges are HSE06's, plus the shift that spin–orbit coupling gives the valence edge in r²SCAN. A superlattice of the two, relaxed in r²SCAN, lines them up. An alloy's conduction edge is the centre of its lowest unfolded valley. Its valence edge comes from the centre of its cell's three top levels, split again by the standard three-band formula, with its parents' calculated splitting under this strain and the cell's own strength of spin–orbit coupling.", "check_against_measurements": {"summary": "Against 14 measured junctions between families, the barrier for holes missed by 0.38 eV on average and by up to 0.75. Ten have germanium or its tin alloy as one side, six of them from one laboratory, and all ten steps came out too large in size. Only two join a III–V to a II–VI, and both came out about 0.2 eV too small. The other two, with silicon and copper chloride, came out 0.6 eV too small, and silicon-rich layers were left out of these rules after that was seen. Ten were measured on (001), where the offset depends on the interface's make-up, and all were calculated on (110). Barriers for electrons missed by 0.34 on average, their changes were no better than predicting none, and the gaps weren't scored.", "properties": {"barrier for holes": {"bar": "missed, with values 0.38 eV off on average against a bar of 0.34, though its error in a change is 0.17 where predicting no change has 0.49", "least_change_taken_as_resolved": "0.65 eV"}}, "failed": {"barrier for electrons": "an error in a change of 0.34 eV, against a bar of 0.17 and 0.33 for predicting no change"}}, "limits": "The atoms are at rest and the interfaces abrupt. Each layer is taken as coherent and uniform, whether or not it could be grown so. This method's gaps are mostly too small, by up to about 0.3 eV in cubic III–V compounds, 0.5 in cubic II–VI ones and 0.9 in ZnO, so it can close a narrow gap that is really open. Real interfaces between families mix and dope each other, which is left out. Against the centre of the top levels in cells of 256 atoms, in r²SCAN without spin–orbit coupling, an alloy's valence edge was mostly within 0.04 eV, but up to 0.12 too low in alloys of very unlike anions, whose highest, partly localised level lay up to 0.18 above it. The small cell also mixes the valleys, so the conduction edge can lie 0.3 eV above the cell's lowest level, and is then uncertain by about 0.1.", "definition": "A barrier is the step in energy that a carrier meets in passing from the first layer into the second, as the mean of the superlattice's two interfaces. For electrons it is the second layer's conduction edge less the first's, and for holes the first layer's valence edge less the second's.", "barriers_eV": {"HSE06": {"electrons": -0.332, "holes": -1.444}, "HSE06 with spin–orbit coupling": {"electrons": -0.332, "holes": -1.495}}, "alignment_as_calculated": "of type I, with both carriers in the second layer, though its smaller barrier is near enough to zero for the method's error to change the type", "first_layer": {"material": "Cd0.1875Mg0.8125S0.3125Te0.6875", "cell": "one special quasirandom structure of 32 atoms", "unstrained_a_by_Vegards_law_A": 6.223, "mean_strain_in_plane_percent": -1.83, "strain_along_growth_axis_percent": 1.66, "mean_tensile_stress_in_plane_GPa": -1.0, "mean_bond_lengths_A": {"Cd–S": 2.605, "Cd–Te": 2.797, "Mg–S": 2.483, "Mg–Te": 2.759}, "band_gap_eV": {"HSE06": 2.591, "HSE06 with spin–orbit coupling": 2.42}, "HSE06_valleys_above_conduction_edge_eV": {"Γ": [0.0], "X": [0.72, 0.72, 0.58], "Δ": [0.86, 0.87, 0.74], "L": [1.34, 1.32, 1.05, 1.07]}, "splitting_of_top_two_valence_bands_from_its_parents_under_this_strain_eV": 0.127, "small_cells_own_highest_level_above_the_valence_edge_eV": 0.034, "structure_before_relaxing": {"cell_A": [[8.639, 0.0, 0.0], [0.0, 12.218, 0.0], [0.0, 0.0, 8.899]], "symbols": ["Cd", "Te", "Mg", "Te", "Mg", "Te", "Mg", "S", "Cd", "S", "Mg", "Te", "Mg", "S", "Mg", "Te", "Mg", "Te", "Mg", "Te", "Mg", "Te", "Mg", "Te", "Mg", "Te", "Cd", "Te", "Mg", "S", "Mg", "S"], "positions_A": [[0.0, 0.0, 1.112], [0.0, 1.527, 3.337], [2.16, 3.054, 3.337], [2.16, 4.582, 1.112], [0.0, 0.0, 5.562], [0.0, 1.527, 7.786], [2.16, 3.054, 7.786], [2.16, 4.582, 5.562], [0.0, 6.109, 1.112], [0.0, 7.636, 3.337], [2.16, 9.164, 3.337], [2.16, 10.691, 1.112], [0.0, 6.109, 5.562], [0.0, 7.636, 7.786], [2.16, 9.164, 7.786], [2.16, 10.691, 5.562], [4.32, 0.0, 1.112], [4.32, 1.527, 3.337], [6.48, 3.054, 3.337], [6.48, 4.582, 1.112], [4.32, 0.0, 5.562], [4.32, 1.527, 7.786], [6.48, 3.054, 7.786], [6.48, 4.582, 5.562], [4.32, 6.109, 1.112], [4.32, 7.636, 3.337], [6.48, 9.164, 3.337], [6.48, 10.691, 1.112], [4.32, 6.109, 5.562], [4.32, 7.636, 7.786], [6.48, 9.164, 7.786], [6.48, 10.691, 5.562]]}, "structure_after_relaxing": {"cell_A": [[8.639, 0.0, 0.0], [0.0, 12.218, 0.0], [0.0, 0.0, 8.947]], "symbols": ["Cd", "Te", "Mg", "Te", "Mg", "Te", "Mg", "S", "Cd", "S", "Mg", "Te", "Mg", "S", "Mg", "Te", "Mg", "Te", "Mg", "Te", "Mg", "Te", "Mg", "Te", "Mg", "Te", "Cd", "Te", "Mg", "S", "Mg", "S"], "positions_A": [[0.032, 0.036, 1.119], [0.027, 1.551, 3.469], [2.18, 3.318, 3.606], [2.177, 4.66, 1.104], [-0.191, -0.198, 5.618], [0.048, 1.536, 7.728], [2.173, 3.263, 7.628], [2.131, 4.754, 5.649], [0.009, 6.435, 1.094], [0.015, 7.58, 3.457], [1.957, 9.016, 3.367], [2.179, 10.473, 1.073], [0.171, 6.305, 5.602], [-0.003, 7.647, 7.706], [2.143, 8.862, 7.794], [2.128, 10.542, 5.624], [4.319, -0.027, 1.109], [4.278, 1.488, 3.427], [6.45, 3.157, 3.381], [6.466, 4.708, 1.102], [4.496, -0.252, 5.597], [4.308, 1.497, 7.753], [6.505, 3.132, 7.816], [6.519, 4.756, 5.618], [4.319, 6.373, 0.902], [4.273, 7.548, 3.412], [6.587, 9.111, 3.512], [6.492, 10.485, 1.047], [4.157, 6.151, 5.792], [4.326, 7.653, 7.744], [6.507, 8.963, 7.616], [6.498, 10.529, 5.678]]}}, "second_layer": {"material": "GaSb", "cell": "four atoms", "unstrained_a_by_Vegards_law_A": 6.109, "mean_strain_in_plane_percent": 0.0, "strain_along_growth_axis_percent": 0.0, "mean_tensile_stress_in_plane_GPa": -0.1, "mean_bond_lengths_A": {"Ga–Sb": 2.645}, "band_gap_eV": {"HSE06": 0.815, "HSE06 with spin–orbit coupling": 0.593}, "HSE06_valleys_above_conduction_edge_eV": {"Γ": [-0.0], "L": [0.19, 0.19, 0.19, 0.19], "Δ": [0.55, 0.55, 0.55], "X": [0.6, 0.6, 0.6]}, "r2SCAN_splitting_of_top_two_valence_bands_eV": 0.0, "structure_before_relaxing": {"cell_A": [[4.32, 0.0, 0.0], [0.0, 6.109, 0.0], [0.0, 0.0, 4.32]], "symbols": ["Ga", "Sb", "Ga", "Sb"], "positions_A": [[0.0, 0.0, 1.08], [0.0, 1.527, 3.24], [2.16, 3.054, 3.24], [2.16, 4.582, 1.08]]}, "structure_after_relaxing": {"cell_A": [[4.32, 0.0, 0.0], [0.0, 6.109, 0.0], [0.0, 0.0, 4.32]], "symbols": ["Ga", "Sb", "Ga", "Sb"], "positions_A": [[0.0, 0.0, 1.08], [0.0, 1.527, 3.24], [2.16, 3.054, 3.24], [2.16, 4.582, 1.08]]}}, "superlattice_before_relaxing": {"cell_A": [[8.639, 0.0, 0.0], [0.0, 12.218, 0.0], [0.0, 0.0, 35.172]], "symbols": ["Cd", "Te", "Mg", "Te", "Mg", "Te", "Mg", "S", "Cd", "S", "Mg", "Te", "Mg", "S", "Mg", "Te", "Mg", "Te", "Mg", "Te", "Mg", "Te", "Mg", "Te", "Mg", "Te", "Cd", "Te", "Mg", "S", "Mg", "S", "Cd", "Te", "Mg", "Te", "Mg", "Te", "Mg", "S", "Cd", "S", "Mg", "Te", "Mg", "S", "Mg", "Te", "Mg", "Te", "Mg", "Te", "Mg", "Te", "Mg", "Te", "Mg", "Te", "Cd", "Te", "Mg", "S", "Mg", "S", "Ga", "Sb", "Ga", "Sb", "Ga", "Sb", "Ga", "Sb", "Ga", "Sb", "Ga", "Sb", "Ga", "Sb", "Ga", "Sb", "Ga", "Sb", "Ga", "Sb", "Ga", "Sb", "Ga", "Sb", "Ga", "Sb", "Ga", "Sb", "Ga", "Sb", "Ga", "Sb", "Ga", "Sb", "Ga", "Sb", "Ga", "Sb", "Ga", "Sb", "Ga", "Sb", "Ga", "Sb", "Ga", "Sb", "Ga", "Sb", "Ga", "Sb", "Ga", "Sb", "Ga", "Sb", "Ga", "Sb", "Ga", "Sb", "Ga", "Sb", "Ga", "Sb", "Ga", "Sb"], "positions_A": [[0.032, 0.036, 1.119], [0.027, 1.551, 3.469], [2.18, 3.318, 3.606], [2.177, 4.66, 1.104], [8.448, 12.02, 5.618], [0.048, 1.536, 7.728], [2.173, 3.263, 7.628], [2.131, 4.754, 5.649], [0.009, 6.435, 1.094], [0.015, 7.58, 3.457], [1.957, 9.016, 3.367], [2.179, 10.473, 1.073], [0.171, 6.305, 5.602], [8.637, 7.647, 7.706], [2.143, 8.862, 7.794], [2.128, 10.542, 5.624], [4.319, 12.191, 1.109], [4.278, 1.488, 3.427], [6.45, 3.157, 3.381], [6.466, 4.708, 1.102], [4.496, 11.966, 5.597], [4.308, 1.497, 7.753], [6.505, 3.132, 7.816], [6.519, 4.756, 5.618], [4.319, 6.373, 0.902], [4.273, 7.548, 3.412], [6.587, 9.111, 3.512], [6.492, 10.485, 1.047], [4.157, 6.151, 5.792], [4.326, 7.653, 7.744], [6.507, 8.963, 7.616], [6.498, 10.529, 5.678], [0.032, 0.036, 10.066], [0.027, 1.551, 12.415], [2.18, 3.318, 12.553], [2.177, 4.66, 10.05], [8.448, 12.02, 14.565], [0.048, 1.536, 16.675], [2.173, 3.263, 16.575], [2.131, 4.754, 14.595], [0.009, 6.435, 10.041], [0.015, 7.58, 12.403], [1.957, 9.016, 12.314], [2.179, 10.473, 10.02], [0.171, 6.305, 14.549], [8.637, 7.647, 16.653], [2.143, 8.862, 16.741], [2.128, 10.542, 14.571], [4.319, 12.191, 10.056], [4.278, 1.488, 12.373], [6.45, 3.157, 12.328], [6.466, 4.708, 10.049], [4.496, 11.966, 14.544], [4.308, 1.497, 16.699], [6.505, 3.132, 16.762], [6.519, 4.756, 14.565], [4.319, 6.373, 9.848], [4.273, 7.548, 12.358], [6.587, 9.111, 12.458], [6.492, 10.485, 9.993], [4.157, 6.151, 14.738], [4.326, 7.653, 16.691], [6.507, 8.963, 16.562], [6.498, 10.529, 14.624], [0.0, -0.0, 18.973], [0.0, 1.527, 21.133], [2.16, 3.054, 21.133], [2.16, 4.582, 18.973], [0.0, -0.0, 23.293], [0.0, 1.527, 25.453], [2.16, 3.054, 25.453], [2.16, 4.582, 23.293], [0.0, -0.0, 27.612], [0.0, 1.527, 29.772], [2.16, 3.054, 29.772], [2.16, 4.582, 27.612], [0.0, -0.0, 31.932], [0.0, 1.527, 34.092], [2.16, 3.054, 34.092], [2.16, 4.582, 31.932], [0.0, 6.109, 18.973], [0.0, 7.636, 21.133], [2.16, 9.164, 21.133], [2.16, 10.691, 18.973], [0.0, 6.109, 23.293], [0.0, 7.636, 25.453], [2.16, 9.164, 25.453], [2.16, 10.691, 23.293], [0.0, 6.109, 27.612], [0.0, 7.636, 29.772], [2.16, 9.164, 29.772], [2.16, 10.691, 27.612], [0.0, 6.109, 31.932], [0.0, 7.636, 34.092], [2.16, 9.164, 34.092], [2.16, 10.691, 31.932], [4.32, -0.0, 18.973], [4.32, 1.527, 21.133], [6.48, 3.054, 21.133], [6.48, 4.582, 18.973], [4.32, -0.0, 23.293], [4.32, 1.527, 25.453], [6.48, 3.054, 25.453], [6.48, 4.582, 23.293], [4.32, -0.0, 27.612], [4.32, 1.527, 29.772], [6.48, 3.054, 29.772], [6.48, 4.582, 27.612], [4.32, -0.0, 31.932], [4.32, 1.527, 34.092], [6.48, 3.054, 34.092], [6.48, 4.582, 31.932], [4.32, 6.109, 18.973], [4.32, 7.636, 21.133], [6.48, 9.164, 21.133], [6.48, 10.691, 18.973], [4.32, 6.109, 23.293], [4.32, 7.636, 25.453], [6.48, 9.164, 25.453], [6.48, 10.691, 23.293], [4.32, 6.109, 27.612], [4.32, 7.636, 29.772], [6.48, 9.164, 29.772], [6.48, 10.691, 27.612], [4.32, 6.109, 31.932], [4.32, 7.636, 34.092], [6.48, 9.164, 34.092], [6.48, 10.691, 31.932]]}, "superlattice_after_relaxing": {"cell_A": [[8.639, 0.0, 0.0], [0.0, 12.218, 0.0], [0.0, 0.0, 35.172]], "symbols": ["Cd", "Te", "Mg", "Te", "Mg", "Te", "Mg", "S", "Cd", "S", "Mg", "Te", "Mg", "S", "Mg", "Te", "Mg", "Te", "Mg", "Te", "Mg", "Te", "Mg", "Te", "Mg", "Te", "Cd", "Te", "Mg", "S", "Mg", "S", "Cd", "Te", "Mg", "Te", "Mg", "Te", "Mg", "S", "Cd", "S", "Mg", "Te", "Mg", "S", "Mg", "Te", "Mg", "Te", "Mg", "Te", "Mg", "Te", "Mg", "Te", "Mg", "Te", "Cd", "Te", "Mg", "S", "Mg", "S", "Ga", "Sb", "Ga", "Sb", "Ga", "Sb", "Ga", "Sb", "Ga", "Sb", "Ga", "Sb", "Ga", "Sb", "Ga", "Sb", "Ga", "Sb", "Ga", "Sb", "Ga", "Sb", "Ga", "Sb", "Ga", "Sb", "Ga", "Sb", "Ga", "Sb", "Ga", "Sb", "Ga", "Sb", "Ga", "Sb", "Ga", "Sb", "Ga", "Sb", "Ga", "Sb", "Ga", "Sb", "Ga", "Sb", "Ga", "Sb", "Ga", "Sb", "Ga", "Sb", "Ga", "Sb", "Ga", "Sb", "Ga", "Sb", "Ga", "Sb", "Ga", "Sb", "Ga", "Sb"], "positions_A": [[0.029, 0.119, 1.07], [0.028, 1.365, 3.592], [2.161, 3.115, 3.733], [2.142, 4.404, 1.217], [8.445, 11.81, 5.709], [0.026, 1.363, 7.797], [2.144, 3.095, 7.675], [2.129, 4.608, 5.725], [0.023, 6.281, 1.235], [0.034, 7.438, 3.576], [1.96, 8.882, 3.348], [2.164, 10.503, 1.1], [0.169, 6.151, 5.701], [8.641, 7.499, 7.786], [2.144, 8.72, 7.834], [2.145, 10.37, 5.642], [4.315, 12.213, 1.185], [4.29, 1.35, 3.58], [6.477, 2.974, 3.425], [6.502, 4.46, 1.088], [4.512, 11.798, 5.703], [4.286, 1.337, 7.84], [6.483, 2.965, 7.836], [6.515, 4.607, 5.645], [4.304, 6.078, 1.107], [4.267, 7.405, 3.508], [6.597, 8.953, 3.549], [6.501, 10.528, 1.181], [4.156, 5.997, 5.883], [4.32, 7.498, 7.825], [6.499, 8.785, 7.689], [6.491, 10.341, 5.752], [0.034, -0.122, 10.153], [0.03, 1.394, 12.51], [2.182, 3.167, 12.557], [2.187, 4.502, 10.082], [8.448, 11.826, 14.637], [0.022, 1.368, 16.759], [2.136, 3.132, 16.52], [2.127, 4.624, 14.568], [0.012, 6.265, 10.113], [0.027, 7.427, 12.467], [1.974, 8.851, 12.375], [2.184, 10.312, 10.079], [0.167, 6.162, 14.611], [8.638, 7.494, 16.759], [2.147, 8.766, 16.904], [2.131, 10.353, 14.642], [4.312, 12.042, 10.145], [4.289, 1.341, 12.454], [6.461, 3.012, 12.354], [6.458, 4.548, 10.071], [4.503, 11.773, 14.586], [4.28, 1.362, 16.698], [6.476, 2.995, 16.78], [6.518, 4.616, 14.584], [4.317, 6.233, 9.929], [4.277, 7.378, 12.449], [6.589, 8.944, 12.492], [6.484, 10.337, 10.045], [4.154, 6.001, 14.852], [4.321, 7.511, 16.831], [6.492, 8.858, 16.67], [6.5, 10.347, 14.66], [0.0, -0.024, 19.05], [-0.002, 1.705, 21.047], [2.16, 3.249, 21.002], [2.165, 4.74, 18.802], [0.001, 0.192, 23.223], [0.002, 1.697, 25.393], [2.163, 3.221, 25.392], [2.16, 4.725, 23.209], [0.003, 0.157, 27.538], [0.004, 1.69, 29.691], [2.163, 3.222, 29.728], [2.161, 4.753, 27.557], [0.003, 0.167, 31.846], [0.002, 1.679, 33.99], [2.182, 3.134, 33.981], [2.176, 4.763, 31.896], [-0.0, 6.251, 18.882], [0.001, 7.816, 21.041], [2.159, 9.341, 21.146], [2.161, 10.702, 18.925], [-0.0, 6.254, 23.191], [0.003, 7.796, 25.361], [2.162, 9.326, 25.406], [2.159, 10.88, 23.274], [0.003, 6.286, 27.543], [0.005, 7.796, 29.725], [2.162, 9.326, 29.726], [2.16, 10.846, 27.567], [0.001, 6.265, 31.893], [0.008, 7.768, 34.061], [2.178, 9.235, 33.92], [2.171, 10.879, 31.867], [4.318, -0.01, 19.013], [4.323, 1.704, 21.031], [6.481, 3.254, 21.066], [6.474, 4.754, 18.897], [4.32, 0.19, 23.214], [4.323, 1.694, 25.392], [6.482, 3.218, 25.418], [6.481, 4.728, 23.253], [4.321, 0.154, 27.546], [4.324, 1.694, 29.7], [6.485, 3.217, 29.713], [6.483, 4.757, 27.563], [4.322, 0.198, 31.875], [4.326, 1.618, 34.091], [6.463, 3.135, 33.926], [6.471, 4.763, 31.861], [4.319, 6.26, 18.926], [4.317, 7.821, 21.067], [6.48, 9.342, 21.08], [6.477, 10.698, 18.835], [4.321, 6.25, 23.199], [4.322, 7.798, 25.357], [6.483, 9.33, 25.384], [6.482, 10.875, 23.232], [4.322, 6.281, 27.526], [4.324, 7.807, 29.686], [6.486, 9.329, 29.735], [6.484, 10.846, 27.561], [4.325, 6.303, 31.849], [4.32, 7.73, 34.05], [6.469, 9.234, 33.976], [6.474, 10.874, 31.898]]}, "run_times": ["r²SCAN+rVV10 relaxation of a strained layer in VASP, 2 runs (4 to 32 atoms): 118 to 5,578 s each on 16 vCPUs (AMD EPYC, Intel Xeon).", "r²SCAN and HSE06 levels of a strained layer in VASP, 2 runs (4 to 32 atoms): 167 to 1,433 s each on 16 vCPUs (AMD EPYC, Intel Xeon).", "r²SCAN levels of a strained layer, without and with spin–orbit coupling, in VASP, 2 runs (4 to 32 atoms): 142 to 689 s each on 16 vCPUs (AMD EPYC).", "r²SCAN relaxation of the superlattice in VASP (128 atoms): 3,040 s on 60 vCPUs (Intel Xeon)."]}